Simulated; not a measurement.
{"formula": "CsNaRe2O8", "space_group": "P-3m1", "property": "spin–orbit splittings at the band edges", "method": {"name": "r²SCAN with spin–orbit coupling", "program": "dft", "known_error": "In our tests on 11 semiconductors with no atom heavier than tellurium, r²SCAN's split-off energies were typically 5% under the measured ones (in Carrier and Wei, arXiv:cond-mat/0403409), while its gaps are usually too narrow, and its spin splittings have had only one test against measurement (Sakano et al., arXiv:1205.3005)."}, "notes": ["The bands, and so the gap, were made self-consistent with spin–orbit coupling, with no atom moved.", "The crystal has an inversion, which with time reversal keeps every level twofold, so no band's spins are split.", "Coordinates of k are in the reciprocal axes of the conventional cell.", "The remaining notes are on the crystal's structure and ground state.", "The gap in r²SCAN is typically 20 to 30% too narrow, by our tests."], "structure": {"cell": {"a": 6.044, "c": 8.046}, "sites": [["Cs", "1a", 0, 0, 0], ["Na", "1b", 0, 0, 0.5], ["Re", "2d", "1/3", "2/3", 0.2511], ["O", "2d", "1/3", "2/3", 0.0362], ["O", "6i", 0.1769, 0.8231, 0.3198]], "relaxed_in": "r²SCAN", "starting_structure": "a calculated one from the Alexandria database"}, "values": {"r²SCAN_gap_without_the_coupling_eV": 4.94, "r²SCAN_gap_with_the_coupling_eV": 4.92, "valence_top_at": "Γ", "conduction_bottom_at": "near k = (0.01, 0.39, 0.33)", "valence_spin_splitting_meV": 0, "valence_spin_splitting_coefficient_α_eV_Å": 0, "conduction_spin_splitting_meV": 0, "conduction_spin_splitting_coefficient_α_eV_Å": 0}, "ground_state": {"method": "r²SCAN", "program": "dft", "energy_above_hull_meV_per_atom": 14, "magnetic_order": "none"}, "notes_on_the_results": {"notes": ["Without the coupling, neither edge is a threefold level that lies clear of the other bands, so no split-off energy is given."]}, "run_times": {"this_property": ["r²SCAN+SOC single point with band energies (12 atoms, 36 k-points, with a search for the band edges over many further k-points): 16 s on 16 vCPUs (Intel Xeon)."]}}